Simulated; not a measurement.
{"formula": "Ba2Cu2SbP", "space_group": "P-6m2", "property": "optical response and colour of a metal", "method": {"name": "r²SCAN+rVV10", "program": "dft", "known_error": "In our tests on 21 metals, its reflectance near 633 nm missed the measured one by 4 percentage points in the median, but by 19 to 28 in copper, TiN and AuAl₂, and in an earlier test by 38 in VN."}, "notes": ["The spectrum is that of independent particles, without local fields or spin–orbit coupling. The free electrons' damping isn't calculated, but taken as 0.1 eV. The transitions between bands are smeared by 0.1 eV, and their lifetimes, which would smooth peaks and dips, are left out.", "A reflectance is a flat surface's at normal incidence, and the colour is that of its mirror reflection in daylight. They and ε are means over polarisations. The film is free-standing and has that mean ε, and the sunlight is AM1.5G. The sphere is far smaller than the wavelength, and a value for a range is a mean over photon energy. The dip is the lowest clear local minimum from 390 to 750 nm, and its place is only rough.", "r²SCAN+rVV10 puts the filled d bands of Cu too high, so any transitions from them begin too low, in a true metal by some tenths of an eV.", "The lowest plasmon is taken as the first energy at which ε₁ rises through zero with an ε₂ under 2, or under 5 if that zero is sharp. The strongest peak of energy loss can lie far higher."], "values": {"unscreened_plasma_energy_of_free_electrons_eV": 1.65, "least_unscreened_plasma_energy_over_polarisations_eV": 0.91, "polarisation_of_plasmon_and_onset": "across c", "lowest_plasmon_eV": 0.62, "interband_onset_eV": null, "width_of_clear_window_above_plasmon_eV": 0.39, "reflectance_percent": {"450 nm": 35, "550 nm": 40, "633 nm": 39, "650 nm": 40}, "permittivity_at_633_nm": {"ε1": 9.7, "ε2": 10}, "dip_in_reflectance": {"wavelength_nm": 410, "reflectance_percent": 32}, "interband_ε2": {"0.5 eV": 3.4, "0.75 eV": 0.17, "1 eV": 0.82, "1.25 eV": 2.5, "1.5 eV": 6.5, "2 eV": 9.9, "3 eV": 7.8, "5 eV": 7.6}, "colour_CIELAB": {"L*": 69, "a*": -4, "b*": 3, "C*": 5}, "sunlight_absorbed_by_an_opaque_piece_percent": 64, "daylight_through_a_10_nm_film_percent": 35, "width_of_hyperbolic_range_eV": 0.07, "absorption_of_a_small_sphere_in_water_um2_per_um3": {"400 to 700 nm": 13, "700 to 1350 nm": 1.7}, "mean_interband_ε2_from_800_to_2500_nm": 2.1}, "structure": {"cell": {"a": 4.387, "c": 9.348}, "sites": [["Ba", "2g", 0, 0, 0.2357], ["Cu", "1c", "1/3", "2/3", 0], ["Cu", "1f", "2/3", "1/3", 0.5], ["Sb", "1d", "1/3", "2/3", 0.5], ["P", "1e", "2/3", "1/3", 0]], "relaxed_in": "r²SCAN+rVV10", "starting_structure": "a calculated one from the Open Quantum Materials Database"}, "ground_state": {"method": "r²SCAN+rVV10", "program": "dft", "energy_above_hull_meV_per_atom": 41, "magnetic_order": "none"}, "notes_on_the_results": {"notes": ["The free electrons' plasma energy is 1.65 eV (1.9 across c and 0.9 along c). The plasmon is given for light polarised across c, where the crystal conducts best. With the transitions between bands, the lowest plasmon lies at 0.62 eV, where that polarisation's ε₁ rises through zero and ε₂, with the free electrons' part, is 2.4. With such a loss a zero counts only if its width is under a fifth of its energy, and this one's width is 0.08 eV, which depends on the assumed damping. By axis, the lowest plasmons are: 0.62 eV across c and none under 8 eV (a zero at 0.26 eV is too damped) along c.", "Up to 8 eV, the mean ε₂ of the transitions between bands has local peaks of 13 at 1.8 eV, 13 at 2.4 eV, 11 at 4.0 eV and 8.3 at 5.3 eV. For light polarised across c, the ε₂ of the transitions between bands is already over 1 at 0.3 eV, the lowest energy that is looked at, so no onset is given. But it falls under 1 higher up. Counting only energies below 5 eV, it stays there longest from 0.62 eV, and that stretch ends at 1.01 eV. It stays under 1 from the plasmon up to 1.01 eV, which is a clear window of 0.39 eV.", "Between 0.5 and 5 eV, a small sphere of it in water absorbs with its most prominent peak at 0.58 eV, where its cross-section for each volume is 11 μm² per μm³ and ε is −2.6 + 3.6i for the polarisation that absorbs most. By 5 eV that cross-section has risen further, to 47. The sphere's plasmon needs ε₁ near −3.5 and a small ε₂.", "From 0.46 eV to 0.53 eV the crystal is hyperbolic: ε₁ is negative for one polarisation and positive for another, and in both larger in size than ε₂. The loss matters least at 0.52 eV, where ε is −6.7 + 6.3i across c and 6.8 + 0.83i along c. Its lower end is set by the negative ε₁, and just beyond it ε is −12 + 12i across c. Its upper end is set by the negative ε₁, and just beyond it ε is −5.3 + 5.3i across c."]}, "run_times": {"this_property": ["r²SCAN+rVV10 single point with independent-particle optics (6 atoms, 500 k-points, 94 bands, k·p interpolation between the k-points): 64 s on 4 vCPUs (AMD EPYC)."]}}